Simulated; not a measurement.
{"material": "amorphous Si₇₆Zr₂₄ oxide", "family": "silicate glasses and oxynitrides", "design": {"base": "Si", "second": "Zr", "second_percent": 24, "third": null, "third_percent": 0, "fourth": null, "fourth_percent": 0, "nitrogen": 0}, "nominal_atomic_percent": {"O": 66.67, "Si": 25.33, "Zr": 8.0}, "method": "One cell of this glass, which learned potentials quenched from the melt and DFT then relaxed. One cell's values scatter about the glass's. Springs kept the hot anions from pairing. So fast a quench leaves more disorder than a real glass has, and the composition may really crystallise or unmix. VASP then calculated the cells in r²SCAN+rVV10 at one k-point, without spin. A learned potential proposes how the ions follow a strain or a field, and directions in which it slides are pinned. That can leave one cell's modulus a fifth too high. The moduli are Voigt's averages, an upper bound. Neighbours are counted within 1.32 times the cation's usual distance to its three nearest anions, and their means are over the cations. The mean bond length averages each kind of bond's median. The formation energy is from the elements' crystals and molecules, with no correction. The electrons' responses are plain r²SCAN's. The spectrum is of independent electrons on a finer mesh, with the empty bands raised by HSE06's shift. Tauc's line is fitted where α is 30,000 to 200,000 per cm, and no gap is given where it ends well below the cells' lowest transitions. The index is at 633 nm, from ε∞ in a finite field, with that spectrum's dispersion.", "check_against_measurements": {"summary": "Against measurements on dense films and bulk glasses of oxides and oxynitrides, this method's mean error, and its root-mean-square error in a change, were: density 1% low and 5% (45 cases); Young's modulus 18% low and 21% (29 cases); index 1% high and 3% (34 cases); dielectric constant κ 3% low and 37% (76 cases); Tauc gap 13% low and 23% (31 cases, and 1 with no value). Over amorphous materials of all sorts, they were 1% high and 2% for 50 bond lengths, and 1% high and 13% for 53 coordination numbers. No formation energy or thermal conductivity was compared.", "properties": {"density": {"bar": "met", "least_change_taken_as_resolved": "12%"}, "Young's modulus": {"bar": "missed, with an error in a change of 21% (23% among films), against a bar of 11% and 64% for predicting no change", "least_change_taken_as_resolved": "26%"}, "refractive index": {"bar": "missed, with an error in a change of 4.1% among films, against a bar of 3.5% and 19% for predicting no change", "least_change_taken_as_resolved": "7%"}, "dielectric constant κ": {"bar": "missed, with an error in a change of 37% (45% among films), against a bar of 15% and 90% for predicting no change", "least_change_taken_as_resolved": "57%"}, "Tauc gap": {"bar": "missed, with an error in a change of 23%, against a bar of 9% and 39% for predicting no change", "least_change_taken_as_resolved": "26%"}, "mean bond length": {"bar": "missed, with an error in a change of 2.7% among films, against a bar of 2% and 22% for predicting no change", "least_change_taken_as_resolved": "4%"}, "mean coordination number": {"bar": "missed, with an error in a change of 13% (15% among films), against a bar of 10% and 69% for predicting no change", "least_change_taken_as_resolved": "17%"}}}, "atoms_in_the_cell": {"O": 66, "Si": 25, "Zr": 8}, "density_g_per_cm3": 2.896, "youngs_modulus_gpa": 55.285, "mean_coordination": 4.333, "mean_bond_length_angstrom": 1.75, "formation_energy_ev_per_atom": -3.09, "static_dielectric_constant": 5.956, "refractive_index": 1.617, "tauc_gap_ev": 6.049, "bulk_modulus_gpa": 37.621, "shear_modulus_gpa": 22.024, "electronic_dielectric_constant": 2.57, "hse06_gap_between_levels_at_gamma_ev": 5.752, "failures": [], "structure_from_the_learned_potential": {"cubic_cell_side_angstrom": 11.29, "positions_angstrom": {"O": [[7.706, 10.282, 10.894], [1.299, 2.922, 3.157], [4.94, 9.031, 7.756], [5.809, 5.689, 3.258], [9.287, 5.068, 10.231], [5.295, 4.184, 7.623], [1.398, 1.375, 8.494], [1.972, 6.441, 10.847], [7.684, 3.811, 3.387], [7.421, 9.26, 3.58], [10.793, 7.769, 8.385], [5.374, 0.79, 3.222], [10.575, 1.019, 7.163], [2.764, 0.882, 4.331], [5.533, 3.576, 10.174], [9.262, 10.755, 2.8], [1.105, 5.666, 8.491], [3.314, 8.263, 1.314], [7.94, 5.744, 1.575], [9.911, 0.437, 0.098], [0.886, 7.201, 6.29], [0.314, 5.068, 4.766], [7.662, 2.968, 7.905], [1.043, 9.998, 8.53], [0.379, 0.108, 2.07], [9.918, 9.953, 9.476], [8.615, 8.594, 1.413], [5.949, 3.935, 1.426], [10.333, 9.816, 6.776], [4.888, 8.856, 3.274], [9.93, 8.261, 3.649], [3.228, 11.023, 9.239], [10.627, 4.55, 2.267], [3.475, 4.974, 9.271], [10.959, 0.047, 4.703], [8.933, 5.87, 4.398], [11.031, 6.929, 1.362], [1.158, 0.17, 10.858], [5.968, 8.664, 0.82], [7.368, 9.933, 7.514], [5.723, 0.618, 8.589], [8.526, 0.351, 5.849], [3.3, 1.747, 1.884], [3.769, 2.344, 8.673], [6.047, 2.023, 6.204], [7.781, 2.754, 11.198], [0.536, 3.247, 6.71], [2.713, 8.776, 5.679], [5.692, 10.35, 5.414], [3.199, 6.267, 5.121], [10.64, 2.81, 9.075], [9.495, 3.528, 5.441], [2.858, 5.424, 2.229], [6.278, 8.085, 5.639], [7.964, 7.609, 10.57], [2.818, 7.577, 8.607], [3.819, 3.108, 4.137], [7.079, 4.512, 5.798], [5.552, 1.491, 0.576], [1.322, 7.37, 3.639], [4.315, 10.631, 1.325], [10.331, 5.433, 7.033], [10.162, 1.978, 3.03], [0.186, 2.415, 0.821], [8.539, 0.886, 9.224], [3.735, 0.243, 6.868]], "Si": [[1.627, 0.051, 9.351], [0.149, 2.175, 7.85], [2.686, 2.158, 3.339], [6.89, 4.835, 2.397], [8.992, 11.027, 10.273], [6.145, 9.281, 6.758], [0.108, 0.806, 0.623], [4.634, 9.089, 1.657], [0.125, 6.516, 7.542], [10.505, 0.401, 3.193], [11.178, 3.062, 2.322], [4.48, 3.775, 8.971], [4.663, 0.847, 1.76], [8.324, 4.436, 4.741], [7.468, 8.803, 0.233], [2.022, 7.385, 5.122], [10.764, 9.371, 8.255], [6.212, 2.913, 0.204], [2.389, 6.176, 9.331], [8.887, 9.189, 2.922], [6.51, 3.472, 6.854], [6.064, 9.068, 4.338], [10.068, 11.266, 6.046], [10.846, 4.303, 5.94], [4.17, 0.806, 8.339]], "Zr": [[8.817, 3.282, 9.602], [10.651, 6.34, 3.459], [9.251, 6.445, 0.322], [7.437, 0.684, 7.539], [3.988, 5.115, 3.746], [4.615, 0.951, 5.055], [3.027, 9.21, 7.56], [1.871, 6.933, 1.449]]}}, "structure_relaxed_by_dft": {"cubic_cell_side_angstrom": 11.257, "positions_angstrom": {"O": [[7.661, 10.28, 10.875], [1.308, 2.937, 3.146], [4.954, 8.978, 7.749], [5.808, 5.739, 3.234], [9.286, 5.069, 10.167], [5.238, 4.144, 7.584], [1.368, 1.282, 8.372], [1.928, 6.4, 10.825], [7.643, 3.812, 3.346], [7.38, 9.245, 3.544], [10.738, 7.715, 8.398], [5.374, 0.766, 3.213], [10.396, 1.028, 7.16], [2.762, 0.882, 4.31], [5.59, 3.544, 10.109], [9.237, 10.753, 2.803], [1.113, 5.614, 8.451], [3.302, 8.222, 1.296], [7.945, 5.752, 1.554], [9.883, 0.45, 0.096], [0.857, 7.186, 6.287], [0.284, 5.051, 4.757], [7.654, 2.992, 7.864], [1.046, 9.911, 8.541], [0.386, 0.128, 2.062], [9.872, 9.943, 9.443], [8.608, 8.595, 1.397], [5.918, 3.97, 1.392], [10.341, 9.771, 6.756], [4.849, 8.831, 3.28], [9.897, 8.268, 3.662], [3.233, 10.965, 9.22], [10.613, 4.579, 2.246], [3.48, 4.942, 9.301], [10.956, 0.073, 4.698], [8.883, 5.868, 4.385], [10.989, 6.959, 1.37], [1.164, 0.199, 10.817], [5.953, 8.622, 0.839], [7.389, 9.899, 7.514], [5.737, 0.601, 8.529], [8.474, 0.261, 5.754], [3.308, 1.752, 1.87], [3.748, 2.308, 8.71], [6.058, 2.01, 6.172], [7.815, 2.77, 11.216], [0.503, 3.193, 6.665], [2.704, 8.762, 5.672], [5.685, 10.303, 5.423], [3.173, 6.237, 5.143], [10.633, 2.776, 9.079], [9.421, 3.511, 5.421], [2.85, 5.405, 2.259], [6.293, 8.04, 5.624], [7.939, 7.612, 10.518], [2.82, 7.526, 8.593], [3.829, 3.101, 4.133], [7.004, 4.519, 5.747], [5.567, 1.493, 0.578], [1.308, 7.358, 3.644], [4.301, 10.598, 1.304], [10.276, 5.387, 7.034], [10.141, 2.006, 3.023], [0.193, 2.439, 0.809], [8.488, 0.918, 9.206], [3.724, 0.236, 6.853]], "Si": [[1.627, 0.022, 9.314], [0.11, 2.132, 7.814], [2.69, 2.166, 3.322], [6.868, 4.863, 2.363], [8.946, 11.02, 10.242], [6.168, 9.229, 6.759], [0.11, 0.829, 0.615], [4.612, 9.058, 1.657], [0.107, 6.473, 7.534], [10.482, 0.427, 3.191], [11.157, 3.086, 2.311], [4.475, 3.743, 8.963], [4.666, 0.842, 1.749], [8.267, 4.431, 4.71], [7.441, 8.793, 0.233], [2.006, 7.372, 5.128], [10.728, 9.319, 8.248], [6.232, 2.913, 0.209], [2.381, 6.13, 9.317], [8.856, 9.189, 2.913], [6.481, 3.471, 6.825], [6.044, 9.03, 4.33], [10.025, 11.202, 6.011], [10.783, 4.27, 5.921], [4.175, 0.788, 8.323]], "Zr": [[8.802, 3.273, 9.577], [10.6, 6.345, 3.462], [9.247, 6.456, 0.284], [7.45, 0.692, 7.471], [4.003, 5.112, 3.766], [4.606, 0.931, 5.042], [3.041, 9.167, 7.561], [1.85, 6.905, 1.458]]}}, "run_times": ["melt and quench on the learned potential PET-MAD-S 1.6, 3 runs (99 atoms): 2,905 to 3,921 s each on 4 vCPUs (Intel Xeon).", "r²SCAN+rVV10 relaxation in VASP, 6 runs (99 to 102 atoms): 249 to 480 s each on 16 vCPUs (AMD EPYC, Intel Xeon).", "r²SCAN response to a field in VASP, 4 runs (99 to 102 atoms): 1,076 to 1,520 s each on 16 vCPUs (AMD EPYC, Intel Xeon).", "r²SCAN+rVV10 force constants in VASP, 4 runs (99 to 102 atoms): 380 to 834 s each on 16 vCPUs (AMD EPYC).", "r²SCAN+rVV10 elastic constants in VASP, 6 runs (99 to 102 atoms): 685 to 1,201 s each on 16 vCPUs (AMD EPYC, Intel Xeon).", "HSE06 levels in VASP, 4 runs (99 to 102 atoms): 120 to 177 s each on 16 vCPUs (AMD EPYC, Intel Xeon).", "r²SCAN optical spectrum in VASP, 4 runs (99 to 102 atoms): 365 to 854 s each on 16 vCPUs (AMD EPYC, Intel Xeon).", "melt and quench on the learned potential PET-MAD-S 1.6 (with VASP's single points, to correct its pressure), 3 runs (99 to 102 atoms): 5,544 to 5,961 s each on 4 vCPUs (AMD EPYC).", "r²SCAN response to a field in VASP (again, by damped steps, as the Born charges had missed their sum rule) (102 atoms): 1,832 s on 16 vCPUs (AMD EPYC)."]}